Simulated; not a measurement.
{"formula": "Cs4La3CeS8", "space_group": "R-3m", "property": "relaxed structure and formation energy", "method": {"name": "r²SCAN+rVV10", "program": "dft", "known_error": "On compounds with a large volume per atom in our tests, it missed measured formation enthalpies by 0.06 eV per atom and volumes by 1.7% on average. Its competing phases and elements may have used any of our builds. Put on one zero, their energies agreed within 0.13 meV per atom in nine of ten, but about one magnetic run in fifty ended in another state."}, "notes": ["A learned potential took the relaxation's first steps, and DFT finished it. No distortion of lower symmetry was looked for, except any that an order of spins or orbitals brings, so the crystal may be unstable against one.", "The hull is built from a list of measured and predicted phases of these elements, in the same method. Most of those were relaxed by a learned potential and then loosely by DFT, which in a few left the potential's cell as it was.", "A label such as Cs1 counts that element's sites, in the structure's order.", "The formation energy is relative to bcc Cs, double hcp La, fcc Ce and orthorhombic S₈.", "Our list of phases has no other structure of this formula, so none was compared.", "r²SCAN leaves the 4f electron of trivalent Ce at the Fermi level, which can make an insulator a metal. A partly filled 4f shell has several states in r²SCAN, and a calculation can end in one that is up to 0.1 eV per atom above the lowest.", "Beside the open 4f shell of trivalent Ce, Eu or Yb, the gap in r²SCAN+rVV10 usually opens at the 4f levels, and was 4 to 8 times too narrow in our tests on five oxides.", "r²SCAN+rVV10 can choose the wrong magnetic order, or give one to a crystal that really has none.", "The moment on Ce is the spin alone, without the orbital moment, which opposes the spin and is usually larger."], "caution": "Some of these results are doubtful; see the notes after them.", "values": {"formation_energy_eV_per_atom": -2.177, "energy_above_hull_meV_per_atom": 2, "cohesive_energy_eV_per_atom": 4.97, "band_gap_eV": 0.75, "density_g_per_cm3": 4.35, "volume_Å3_per_atom": 32.11, "magnetic_order": "ferromagnetic", "kind_of_order_is_decided_in_this_method": false, "net_moment_μB_per_formula_unit": 1.0, "dimensions_of_bonding": 3, "is_polar": false, "nearest_neighbours_Å": {"Ce–S": 2.89, "La–S": 2.91, "Cs–S": 3.52}, "neighbours": {"Cs1": "6 S at 3.54 Å [CsS₆ octahedron, angles 76 to 104°]", "Cs2": "6 S at 3.52 Å", "La": "6 S at 2.91 Å [LaS₆ octahedron, angles 84 to 96°]", "Ce": "6 S at 2.89 Å [CeS₆ octahedron, angles 85 to 95°]", "S1": "3 La at 2.91 Å and 3 Cs at 3.52 Å", "S2": "1 Ce at 2.89 Å, 2 La at 2.91 Å and 3 Cs (2 at 3.52 and 1 at 3.54 Å)"}, "lowest_mixture_of_other_formulas": [{"formula": "CsLaS2", "space_group": "P6_3/mmc", "share_of_atoms": 0.75, "formation_energy_eV_per_atom": -2.196, "structure_is_by_analogy": true}, {"formula": "CsCeS2", "space_group": "P6_3/mmc", "share_of_atoms": 0.25, "formation_energy_eV_per_atom": -2.132, "structure_is_by_analogy": true}], "energy_above_that_mixture_meV_per_atom": 2}, "structure": {"cell": {"a": 8.595, "c": 24.093}, "sites": [["Cs", "3a", 0, 0, 0], ["Cs", "9e", 0.5, 0, 0], ["La", "9d", 0.5, 0, 0.5], ["Ce", "3b", 0, 0, 0.5], ["S", "6c", 0, 0, 0.2299], ["S", "18h", 0.1654, 0.8346, 0.5629]], "relaxed_in": "r²SCAN+rVV10", "before_relaxation": {"source": "a calculated one from the Alexandria database", "space_group": "R-3m", "cell": {"a": 8.671, "c": 24.201}, "sites": [["Cs", "3a", 0, 0, 0], ["Cs", "9e", 0.5, 0, 0], ["La", "9d", 0.5, 0, 0.5], ["Ce", "3b", 0, 0, 0.5], ["S", "6c", 0, 0, 0.2289], ["S", "18h", 0.1651, 0.8349, 0.5619]]}}, "notes_on_the_results": {"notes": ["Through its 6 S, La shares edges with 4 La and 2 Ce. Through its 6 S, Ce shares edges with 6 La. That count leaves out Cs.", "The magnetic order is undecided, since the lowest states are too close to rank with confidence. The spins lie 8.6 Å or more apart and hardly couple, so they would be paramagnetic at all but the lowest temperatures.", "Whether the band gap is direct is left open, since the calculated cell is nearly 4 copies of a smaller one, whose bands it folds together."]}, "run_times": {"relaxation_and_ground_state": ["The learned potential PET-MAD, first guess at the structure, which DFT may not use (16 atoms): 15 s on 4 vCPUs (AMD EPYC).", "r²SCAN+rVV10 single point, 4 runs (16 atoms, spin-polarised): from 55 s (25 k-points, light settings) to 91 s (25 k-points) on 4 vCPUs (Intel Xeon), summing to 5.0 min.", "r²SCAN+rVV10 single point, 5 runs (spin-polarised): from 19 s (32 atoms, 16 k-points, light settings) to 35 s (16 atoms, 108 k-points) on 16 vCPUs (AMD EPYC), summing to 2.2 min.", "r²SCAN+rVV10 relaxation (16 atoms, 50 k-points, spin-polarised, 5 steps): 73 s on 16 vCPUs (AMD EPYC).", "r²SCAN+rVV10 single point (16 atoms, 25 k-points, light settings): 15 s on 4 vCPUs (Intel Xeon).", "r²SCAN+rVV10 single point (32 atoms, 54 k-points, spin-polarised): 24 s on 16 vCPUs (AMD EPYC).", "r²SCAN+rVV10 single point with band energies, 2 runs (16 atoms, 108 k-points, spin-polarised): 28 s (bands at 48 k-points) and 39 s (bands at 3 k-points) on 16 vCPUs (AMD EPYC).", "Together these used 1.7 vCPU-hours."]}}